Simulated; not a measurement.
{"series": "Ni on Y's site in different crystals", "what_changes": "the host, in order of its band gap", "about": "These values are gathered from the members' own records, and the series may have further members that aren't given here. A pair of members is compared in the methods that have both. The methods disagree on it if two put it in opposite orders, each by more than any stated margin, and it's otherwise too close to tell if one is within that margin. Signs are counted likewise. A percentage is null where the mean size is within the margin. Agreement between methods doesn't show that they're right.", "quantities": [{"quantity": "the donor level, at which it stops being positive, in eV below the conduction-band bottom", "methods_and_checks": ["Each member is one guest atom in a supercell at one k-point, corrected for the cell's size, and usually by a larger cell in r²SCAN, which in narrow gaps has four. With VASP its structures were searched for in PBEsol and relaxed in r²SCAN, with rVV10 where that is named. The hybrids HSE06 and DD-RSH-CAM, in our DFT code, start mainly from those and from each other's, and r²SCAN's levels are set against HSE06's band edges, so the three aren't independent. Spin–orbit coupling is left out. Where an element has several sites, members may be on different ones. A value that isn't settled is left out, and the members' own records have further doubts. On 104 measured levels r²SCAN was 14% of the gap off on average, which passed our mark. It missed on 3d metals on a site and in Ge. On 105 measured levels HSE06 was 13% of the gap off on average, which passed our mark. It missed on 3d metals on a site, on interstitials and in Ge. On 98 measured levels DD-RSH-CAM was 16% of the gap off on average, which passed our mark. It missed on 3d metals on a site, on interstitials, in Ge, on single acceptors, on interstitial hydrogen and on 3d metals. The tests of the method as it's run here weren't blind: the calculation, and our rules for which values count, were refined after results on those cases had been seen, though nothing was fitted to them. In earlier blind tests against measurement, all three passed our mark on hydrogen and missed it on single donors, and r²SCAN passed it on 3d metals and missed it on single acceptors. A level in the gap is never negative, so the tally of signs says nothing here."], "members": [{"member": "YAl3N4 (Cm)", "r²SCAN": 2.75, "HSE06": 3.19, "DD-RSH-CAM": 3.46}, {"member": "Y3Al5O12 (Ia-3d)", "r²SCAN": 5.15, "HSE06": 5.35, "DD-RSH-CAM": 6.08}, {"member": "YOF (R-3m)", "note": "It is (+2/0) in each method.", "r²SCAN": 5.68, "HSE06": 5.56, "DD-RSH-CAM": 5.88}], "agreement": {"margin": 0.05, "all methods": {"on_each_member's_sign": {"agree": 3, "disagree": 0}, "on_each_pair's_order": {"agree": 2, "disagree": 1}}, "HSE06 against r²SCAN": {"on_each_member's_sign": {"agree": 3, "disagree": 0}, "on_each_pair's_order": {"agree": 3, "disagree": 0}, "mean_difference": 0.173, "mean_absolute_difference_as_percent_of_the_mean_size": 5.6, "mean_absolute_difference_in_changes_between_members_as_percent_of_their_mean_size": 19.1}, "DD-RSH-CAM against r²SCAN": {"on_each_member's_sign": {"agree": 3, "disagree": 0}, "on_each_pair's_order": {"agree": 2, "disagree": 1}, "mean_difference": 0.613, "mean_absolute_difference_as_percent_of_the_mean_size": 13.5, "mean_absolute_difference_in_changes_between_members_as_percent_of_their_mean_size": 24.9}}}, {"quantity": "the acceptor level, at which it turns negative, in eV above the valence-band top", "methods_and_checks": ["Each member is one guest atom in a supercell at one k-point, corrected for the cell's size, and usually by a larger cell in r²SCAN, which in narrow gaps has four. With VASP its structures were searched for in PBEsol and relaxed in r²SCAN, with rVV10 where that is named. The hybrids HSE06 and DD-RSH-CAM, in our DFT code, start mainly from those and from each other's, and r²SCAN's levels are set against HSE06's band edges, so the three aren't independent. Spin–orbit coupling is left out. Where an element has several sites, members may be on different ones. A value that isn't settled is left out, and the members' own records have further doubts. On 104 measured levels r²SCAN was 14% of the gap off on average, which passed our mark. It missed on 3d metals on a site and in Ge. On 105 measured levels HSE06 was 13% of the gap off on average, which passed our mark. It missed on 3d metals on a site, on interstitials and in Ge. On 98 measured levels DD-RSH-CAM was 16% of the gap off on average, which passed our mark. It missed on 3d metals on a site, on interstitials, in Ge, on single acceptors, on interstitial hydrogen and on 3d metals. The tests of the method as it's run here weren't blind: the calculation, and our rules for which values count, were refined after results on those cases had been seen, though nothing was fitted to them. In earlier blind tests against measurement, all three passed our mark on hydrogen and missed it on single donors, and r²SCAN passed it on 3d metals and missed it on single acceptors. A level in the gap is never negative, so the tally of signs says nothing here."], "members": [{"member": "YAl3N4 (Cm)", "r²SCAN": 2.25, "HSE06": 1.82, "DD-RSH-CAM": 1.86}, {"member": "Y3Al5O12 (Ia-3d)", "r²SCAN": 1.81, "HSE06": 1.3, "DD-RSH-CAM": 2.55}, {"member": "YOF (R-3m)", "r²SCAN": 2.37, "HSE06": 2.01, "DD-RSH-CAM": 2.78}], "agreement": {"margin": 0.05, "all methods": {"on_each_member's_sign": {"agree": 3, "disagree": 0}, "on_each_pair's_order": {"agree": 2, "disagree": 1}}, "HSE06 against r²SCAN": {"on_each_member's_sign": {"agree": 3, "disagree": 0}, "on_each_pair's_order": {"agree": 3, "disagree": 0}, "mean_difference": -0.433, "mean_absolute_difference_as_percent_of_the_mean_size": 20.2, "mean_absolute_difference_in_changes_between_members_as_percent_of_their_mean_size": 26.8}, "DD-RSH-CAM against r²SCAN": {"on_each_member's_sign": {"agree": 3, "disagree": 0}, "on_each_pair's_order": {"agree": 2, "disagree": 1}, "mean_difference": 0.253, "mean_absolute_difference_as_percent_of_the_mean_size": 24.0, "mean_absolute_difference_in_changes_between_members_as_percent_of_their_mean_size": 201.8}}}, {"quantity": "formation energy from the elements at 0 K, with the Fermi level in mid-gap, in eV", "methods_and_checks": ["The guest comes from its element at 0 K, and any atom that it replaces returns to its own, so no compound limits their chemical potentials. The Fermi level is in the middle of HSE06's gap, and each method has its own lowest charge there. The elements have r²SCAN's structures and magnetic orders in each method, but for weak moments and moves worth under 0.05 eV, and any change that r²SCAN found in a larger supercell is added in each. Unless it's noted otherwise, the r²SCAN and rev-vdW-DF2 values are VASP's, shifted by our DFT code's difference from it on single points in r²SCAN. The HSE06 value comes from the same code and supercells as its levels, with no dispersion forces. The rev-vdW-DF2 value comes from single points in VASP on r²SCAN's structures and spins, at each charge within 0.5 eV of the lowest in r²SCAN. HSE06's and rev-vdW-DF2's formation energies haven't been checked against measurements."], "members": [{"member": "YAl3N4 (Cm)", "note": "The charge in mid-gap is 0 in r²SCAN, −1 in HSE06, 0 in rev-vdW-DF2. HSE06's value rests on elemental Ni and Y, and a hybrid is poorly suited to a magnetic metal.", "r²SCAN": 3.25, "HSE06": 2.94, "rev-vdW-DF2": 3.5}, {"member": "YOF (R-3m)", "note": "HSE06's value rests on elemental Ni and Y, and a hybrid is poorly suited to a magnetic metal.", "r²SCAN": 8.17, "HSE06": 7.2, "rev-vdW-DF2": 8.64}], "agreement": {"margin": 0.1, "all methods": {"on_each_member's_sign": {"agree": 2, "disagree": 0}, "on_each_pair's_order": {"agree": 1, "disagree": 0}}, "HSE06 against r²SCAN": {"on_each_member's_sign": {"agree": 2, "disagree": 0}, "on_each_pair's_order": {"agree": 1, "disagree": 0}, "mean_difference": -0.64, "mean_absolute_difference_as_percent_of_the_mean_size": 11.2, "mean_absolute_difference_in_changes_between_members_as_percent_of_their_mean_size": 13.4}, "rev-vdW-DF2 against r²SCAN": {"on_each_member's_sign": {"agree": 2, "disagree": 0}, "on_each_pair's_order": {"agree": 1, "disagree": 0}, "mean_difference": 0.36, "mean_absolute_difference_as_percent_of_the_mean_size": 6.3, "mean_absolute_difference_in_changes_between_members_as_percent_of_their_mean_size": 4.5}}}]}